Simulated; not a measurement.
{"formula": "Cu2CdGeS4", "space_group": "Pmn2_1", "property": "point defect", "of": {"defect": "Li on Cd's site"}, "method": {"name": "r²SCAN supercell at one k-point, searched from several starting structures in PBEsol, corrected for its size, and set against HSE06's band edges", "program": "VASP 6.6.1, with our DFT code for the band edges and the permittivity, and pydefect 0.10.1 for the correction", "known_error": "Twenty-four acceptors' levels were 0.26 eV from measured ones on average, and mostly too deep; formation energies were 0.5 eV off for Schottky and Frenkel pairs, nearly all in halides, and a like calculation of neutral oxygen vacancies was 0.8 eV off."}, "notes": ["Charges from +1 to −1 were calculated, in a supercell of 64 atoms whose images lie 11.9 Å apart. There, at one mean-value k-point, away from Γ, VASP relaxed six defect structures with PBEsol, and then, with r²SCAN, the best at each charge that the defect held. A relaxation stops, often at its first step in the second functional, once it is predicted to gain under 4 meV more in the first or 8 meV in the second, and that gain is counted. One that runs out of steps may have up to 50 meV left. The size correction (after Kumagai and Oba) uses a static permittivity of 9.8 to 10.7 by axis.", "Only the nearest neighbours are listed, so longer bonds may be left out.", "The remaining notes are on the crystal's structure and ground state.", "r²SCAN puts Cu's and Ag's filled d levels too high, so such a compound's gap is typically 0.6 to 1.1 eV too narrow, and can close."], "structure": {"cell": {"a": 7.698, "b": 6.536, "c": 6.293}, "sites": [["Cu", "4b", 0.2494, 0.172, 0], ["Cd", "2a", 0, 0.3423, 0.498], ["Ge", "2a", 0, 0.6776, 0.9958], ["S", "2a", 0, 0.3451, 0.9027], ["S", "2a", 0, 0.7047, 0.3523], ["S", "4b", 0.2304, 0.8449, 0.863]], "relaxed_in": "r²SCAN", "starting_structure": "a measured one from the Crystallography Open Database"}, "values": {"host_band_gap_eV": 1.67, "stable_charges": [0, -1], "transition_levels": [{"charges": "0/-1", "above_valence_band_eV": 0.09, "below_conduction_band_eV": 1.59, "kind": "shallow acceptor"}], "formation_energy_with_fermi_level_at_valence_band_top_eV": {"0": 0.82, "-1": 0.91}, "formation_energy_with_fermi_level_in_mid_gap_eV": 0.08, "growth_for_these_energies": {"favours_the_defect": "most", "chemical_potentials_from_elements_at_0_K_eV": {"Li": -2.35, "Cd": -1.15}, "in_equilibrium_with": ["solid CdS from the Materials Project", "solid Cu₅Ge₂S₇ (structure by analogy)", "solid Li₂CdGeS₄ from the Materials Project"]}}, "ground_state": {"method": "r²SCAN", "program": "our DFT code", "energy_above_hull_meV_per_atom": 0, "magnetic_order": "none"}, "notes_on_the_results": {"notes": ["Aligned by the mean electrostatic potential, HSE06's valence-band top lies 0.69 eV below r²SCAN's, and its conduction-band bottom 0.16 eV above r²SCAN's, whose gap is 0.83 eV with the supercell's settings. Unless it is said below, a deep level stays put while those edges move, so its depth changes by that edge's shift.", "The level (0/−1) is shallow: no deeper state of its hole was found by a search that began in PBEsol, and a hydrogen-like model with a calculated band mass of 0.68 free-electron masses binds it by roughly 0.087 eV.", "At a charge of −1, it has 4 S at 2.45 to 2.48 Å, where Cd had 4 S at 2.55 Å.", "With the Fermi level less than 0.76 eV below the conduction-band bottom its energy is below zero, so it would form until it had pushed the Fermi level back."]}, "run_times": {"this_property": ["Our DFT code, r²SCAN single point (16 atoms, 36 k-points): 9 s on 4 vCPUs (AMD EPYC).", "Our DFT code, HSE06 single point (16 atoms, 54 k-points): 75 s on 16 vCPUs (AMD EPYC).", "Our DFT code, r²SCAN single point with band energies (16 atoms, 64 k-points, bands at 4 k-points): 14 s on 4 vCPUs (AMD EPYC).", "Our DFT code, r²SCAN DFPT Γ-point phonons, permittivity and Born charges with their ground state (16 atoms, 72 k-points, 504-point k-mesh for the density and further k-points of its own for the field's response): 3.0 min on 16 vCPUs (AMD EPYC).", "pydefect, finite-size charge corrections, 5 runs: 2 s each on 4 vCPUs (Intel Xeon), summing to 10 s.", "Its runs, timed or not, include those on the perfect crystal, and any on an element, but not those behind its hull of competing phases."]}}